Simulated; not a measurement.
{"material": "amorphous Si₇₁Al₂₉ oxide", "nominal_atomic_percent": {"Al": 10.16, "O": 64.97, "Si": 24.87}, "how_its_cells_were_made": "The learned potential PET-MAD-S 1.6 cooled 6 melts of about 99 atoms (starting temperature 4100 to 4500 K) at 90 to 99 K/ps, with its pressure corrected to DFT's, to 45% of their starting temperature, and then to 300 K in a few ps. VASP, in r²SCAN+rVV10 without spin, then relaxed each glass's atoms and volume at 0 K. Springs kept the hot anions from pairing. So fast a quench leaves more disorder than a real glass has, and the composition may really crystallise or unmix.", "cell": "Number 2 of 6. One cell's values scatter about the glass's.", "atoms_in_the_cell": {"Al": 10, "O": 65, "Si": 25}, "structure": {"method": "A learned potential's quench, last relaxed in r²SCAN+rVV10 by our DFT code.", "cubic_cell_side_angstrom": 11.298, "positions_angstrom": {"Al": [[3.28, 10.75, 9.81], [2.2, 5.91, 5.04], [6.8, 6.18, 8.08], [1.32, 8.67, 8.63], [6.08, 3.22, 4.35], [7.65, 7.59, 10.35], [1.03, 8.84, 5.56], [10.3, 9.95, 6.77], [8.33, 5.61, 5.21], [5.25, 6.49, 5.87]], "O": [[11.26, 9.34, 0.49], [6.82, 10.43, 8.84], [10.63, 2.93, 6.78], [6.58, 9.31, 6.46], [2.67, 7.76, 7.96], [0.9, 4.51, 5.33], [3.44, 8.53, 3.08], [4.27, 3.02, 7.59], [8.46, 2.67, 2.2], [8.99, 8.47, 10.79], [7.0, 6.0, 6.33], [4.5, 10.55, 10.97], [4.23, 7.12, 10.06], [1.44, 7.52, 1.72], [3.62, 3.08, 10.11], [9.07, 6.81, 4.24], [0.45, 5.19, 7.78], [7.84, 3.47, 11.02], [11.22, 8.04, 9.45], [2.86, 5.32, 8.82], [9.62, 5.22, 6.26], [11.06, 1.81, 9.89], [10.6, 3.75, 3.45], [6.39, 7.52, 0.2], [8.96, 9.37, 7.6], [1.22, 7.24, 5.09], [1.37, 10.02, 2.54], [3.71, 11.22, 3.15], [6.27, 3.41, 6.05], [10.39, 3.36, 0.58], [2.75, 5.82, 3.22], [9.15, 1.11, 0.21], [5.99, 0.02, 1.77], [0.81, 4.31, 10.23], [3.75, 5.7, 5.67], [5.06, 6.52, 7.73], [10.41, 8.49, 2.75], [0.62, 9.39, 7.19], [2.15, 3.39, 3.41], [0.51, 1.86, 4.79], [6.47, 4.14, 8.64], [8.61, 1.1, 9.05], [10.31, 0.33, 6.49], [5.64, 5.06, 11.07], [3.35, 0.81, 8.8], [3.4, 4.05, 1.27], [8.1, 9.15, 4.22], [7.86, 4.16, 4.15], [4.22, 1.6, 0.82], [1.82, 2.99, 8.24], [7.71, 5.85, 9.7], [10.29, 10.56, 9.8], [5.81, 10.28, 4.2], [4.08, 6.71, 1.29], [6.36, 1.57, 7.99], [4.84, 4.14, 3.53], [6.37, 1.04, 10.6], [1.99, 9.75, 9.76], [5.78, 7.65, 4.7], [1.63, 2.31, 0.39], [9.2, 1.96, 4.73], [2.23, 9.93, 4.98], [5.8, 1.6, 3.85], [7.13, 7.89, 8.63], [10.5, 9.07, 5.2]], "Si": [[9.51, 8.34, 4.08], [2.72, 9.98, 3.47], [5.08, 6.62, 0.04], [9.07, 3.14, 3.62], [7.04, 0.7, 9.16], [3.41, 4.3, 2.86], [9.83, 0.76, 10.05], [3.21, 2.75, 0.34], [7.4, 9.31, 7.82], [2.93, 7.24, 2.28], [5.29, 0.44, 0.38], [8.93, 2.65, 0.66], [5.33, 0.18, 3.26], [5.86, 3.01, 7.52], [10.45, 9.03, 10.43], [1.5, 4.49, 8.78], [6.91, 4.51, 10.23], [10.46, 1.69, 5.74], [3.66, 6.71, 8.61], [6.59, 9.04, 4.84], [10.97, 4.5, 6.57], [0.33, 2.93, 10.93], [0.45, 8.84, 1.9], [0.73, 3.31, 4.14], [3.26, 2.39, 8.67]]}}, "density": {"method": "The volume that VASP's r²SCAN+rVV10 gave after the learned potential's quench.", "known_error": "It was 4% from the measured density (root mean square) in 45 oxide glasses and dense films.", "g_per_cm3": 2.32}, "thermal_conductivity": {"method": "Calculated by the harmonic theory of Allen and Feldman, in r²SCAN+rVV10 without spin, by our plane-wave PAW DFT code. That relaxed the cell's atoms again at its volume, to 0.003 eV/Å, and found its force constants by perturbation theory, at 500 eV and Γ. They were interpolated to 4×4×4 wavevectors, with the long-ranged forces of the Born charges. A mode's diffusivity sums its couplings to the others by the heat flux, and we gave that sum's delta function a Gaussian's standard deviation of 1.5 meV, which is four spacings of the lower half of the modes. The modes have Bose–Einstein statistics, and the structure is frozen at every temperature. Anharmonicity, the long free paths of sound waves, any electrons' heat and a film's interfaces are left out.", "known_error": "It usually reads low, and it failed its check on films. For about 55 bulk oxide glasses at room temperature, it gave a median 0.8 of the measured value, and 0.65 to 1.1 for eight in ten. About a quarter of those were measured as diffusivities, which we multiplied by our own heat capacities. For 19 oxide and nitride films the median was 0.8 too, but that range was 0.5 to 1.6, and it predicted the changes between one laboratory's films no better than assuming none. In–Zn and In–Ga–Zn oxides read 0.45 to 0.75, and no oxide of Hf or Zr could be checked. Other temperatures are nearly unchecked, and the cold values can be much lower still, as Si₃N₄'s was at 100 K.", "at_300_k_w_per_m_k": 0.942, "along_x_y_and_z_at_300_k_w_per_m_k": [1.06, 0.845, 0.923], "by_temperature_w_per_m_k": {"100 K": 0.464, "150 K": 0.647, "200 K": 0.776, "250 K": 0.871, "300 K": 0.942, "400 K": 1.04, "500 K": 1.1, "600 K": 1.14}}, "dielectric_response": {"method": "Perturbation theory in r²SCAN+rVV10 by our DFT code, on a shifted 2×2×2 mesh, with the ions' part from the harmonic modes at Γ. One soft mode can dominate that part in a cell.", "known_error": "These weren't themselves checked against measurements. In 356 oxide cells both constants were a median 2% above those of a method in VASP, whose static constant erred by about 25% against measured oxides. That one was 1.6 to 1.8 times too high for five of nine films with much La or Zr, and only 0.4 to 0.6 of the four highest measured constants, those of Nb₂O₅, SrTa₂O₆, LaLuO₃ and a bismuth borate.", "electronic_dielectric_constant": 2.23, "static_dielectric_constant": 4.32, "mean_born_charges_e": {"Al": 2.61, "O": -1.63, "Si": 3.18}}, "run_times": ["r²SCAN+rVV10 relaxation, perturbation theory with a field and Allen–Feldman sums in our DFT code (100 atoms): 426 s on 16 vCPUs (AMD EPYC)."]}